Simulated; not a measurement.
{"formula": "CaBiCuSe3", "space_group": "P2_1/m", "property": "surface energy and band edges", "of": {"face": "(0 0 1)", "termination": "Se, with BiSe at 0.31 Å beneath it as cut"}, "method": {"name": "r²SCAN+rVV10 on a slab, with HSE06 for the band edges that are marked so", "program": "dft", "known_error": "In our tests on ten faces, ionisation energies were on average 0.4 eV off in HSE06 and 0.8 in r²SCAN, and up to 1.1 and 1.7 too low (MgO), and seven faces' affinities 0.3 and 0.4 eV off on average, and up to 0.9 and 1.2; the surface energy is untested."}, "notes": ["The cut breaks 5.9 Bi–Se (2.93 Å) and 5.9 Ca–Se (3.24 Å) bonds per nm², for the two new faces together.", "The slab is bare and stoichiometric. A learned potential (PET-OMat) chose its cut and starting positions, from which r²SCAN+rVV10 relaxed it, with its middle held. A reconstruction may have been missed.", "The remaining notes are on the crystal's structure and ground state.", "The ground state's two gaps alone don't show whether spin–orbit coupling has inverted the bands.", "r²SCAN+rVV10 puts Cu's and Ag's filled d levels too high, so such a compound's gap is typically 0.6 to 1.1 eV too narrow, and can close.", "With spin–orbit coupling a gap in r²SCAN+rVV10 is usually too narrow, unless the bands are inverted, so it needn't be nearer the real one than the gap without."], "caution": "Some of these results are doubtful; see the notes after them.", "values": {"surface_energy_J_per_m2": 0.46, "ionisation_energy_eV": 4.91, "electron_affinity_eV": 3.79, "ionisation_energy_hse06_eV": 5.41, "electron_affinity_hse06_eV": 3.72, "gap_at_face_eV": 1.12, "tensile_surface_stress_averaged_over_directions_N_per_m": 1.5, "outer_atoms_move_out_from_slab_middle_A": {"Se": 0.0}}, "structure": {"cell": {"a": 8.472, "b": 4.018, "c": 8.852, "beta": 101.45}, "sites": [["Ca", "2e", 0.1722, 0.25, 0.2413], ["Bi", "2e", 0.6664, 0.25, 0.1666], ["Cu", "2e", 0.0737, 0.25, 0.5738], ["Se", "2e", 0.0946, 0.25, 0.8675], ["Se", "2e", 0.585, 0.25, 0.8296], ["Se", "2e", 0.7773, 0.25, 0.4981]], "relaxed_in": "r²SCAN+rVV10", "starting_structure": "a calculated one from the Alexandria database", "slab": {"atoms": 36, "thickness_A": 26.0, "surface_cell": {"a": 4.02, "b": 8.47, "gamma": 90.0}}}, "ground_state": {"method": "r²SCAN+rVV10", "program": "dft", "energy_above_hull_meV_per_atom": 60, "magnetic_order": "none"}, "notes_on_the_results": {"notes": ["The values leave out spin–orbit coupling, which takes the crystal's gap from 1.12 to 0.43 eV, and can move both band edges. If it inverts the bands, the real face may have states that cross the gap."]}, "run_times": {"this_property": ["The learned potential PET-OMat, first guess at the structure, which DFT may not use (12 atoms): 8 s on 4 vCPUs (AMD EPYC).", "The learned potential PET-OMat, screening and relaxations of candidate slabs, 3 runs (at most 128 atoms): from 48 s (1 face) to 5.0 min (13 faces) on 16 vCPUs (AMD EPYC), summing to 6.9 min.", "r²SCAN+rVV10 relaxation in a fixed cell, 6 runs (8 k-points, cell with vacuum): from 18 s (24 atoms, 6 steps) to 53 s (36 atoms, 6 steps) on 16 vCPUs (Intel Xeon), summing to 3.1 min.", "r²SCAN+rVV10 single point, 5 runs (cell with vacuum): from 19 s (24 atoms, 15 k-points) to 59 s (36 atoms, 15 k-points) on 16 vCPUs (Intel Xeon), summing to 3.0 min.", "r²SCAN+rVV10 single point, 7 runs: from 24 s (12 atoms, 45 k-points) to 79 s (24 atoms, 10 k-points, cell with vacuum) on 4 vCPUs (Intel Xeon), summing to 4.5 min.", "r²SCAN+rVV10 single point with band energies, 3 runs (36 atoms, cell with vacuum): from 41 s (15 k-points, bands at 26 k-points) to 80 s (10 k-points, bands at 21 k-points) on 16 vCPUs, summing to 2.8 min.", "r²SCAN+rVV10 single point with band energies, 2 runs (12 atoms, bands at 1 k-point): 20 s (30 k-points) and 27 s (48 k-points) on 4 vCPUs (Intel Xeon).", "HSE06 single point with band energies (12 atoms, 48 k-points, bands at 3 k-points): 1.9 min on 16 vCPUs (Intel Xeon).", "HSE06 single point, 3 runs (24 atoms, 6 k-points, cell with vacuum): 71 to 88 s each on 16 vCPUs (Intel Xeon), summing to 3.9 min.", "Together these used 6.1 vCPU-hours.", "These runs were for 3 cuts of its faces together."]}}